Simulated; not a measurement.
{"formula": "NiRh2Pt9", "space_group": "P4/mmm", "property": "relaxed structure and formation energy", "method": {"name": "r²SCAN", "program": "dft", "known_error": "On magnetic metals in our tests, it missed measured formation enthalpies by 0.08 eV per atom and volumes by 2% on average. Its competing phases and elements may have used any of our builds. Put on one zero, their energies agreed within 0.13 meV per atom in nine of ten, but about one magnetic run in fifty ended in another state."}, "notes": ["A learned potential took the relaxation's first steps, and DFT finished it. No distortion of lower symmetry was looked for, except any that an order of spins or orbitals brings, so the crystal may be unstable against one.", "The values with spin–orbit coupling rest on a further run, with no atom moved and the spins started along c. All the others leave it out.", "The hull is built from a list of measured and predicted phases of these elements, in the same method. Most of those were relaxed by a learned potential and then loosely by DFT, which in a few left the potential's cell as it was.", "In our tests the cohesive energies of 22 transition metals missed by 0.4 eV per atom on average, and a compound carries its elements' errors in proportion.", "The states at the Fermi level are averaged over about 0.1 eV.", "A label such as Pt1 counts that element's sites, in the structure's order.", "The formation energy is relative to ferromagnetic fcc Ni, fcc Rh and fcc Pt.", "Our list of phases has no other structure of this formula, so none was compared.", "The magnetic orders were compared without spin–orbit coupling, which is strong on Rh, and can change which is lowest.", "r²SCAN can give a metal moments that are too large, or that the real one lacks, and can choose the wrong order."], "caution": "Some of these results are doubtful; see the notes after them.", "values": {"formation_energy_eV_per_atom": -0.04, "energy_above_hull_meV_per_atom": 11, "cohesive_energy_eV_per_atom": 5.59, "band_gap_eV": 0.0, "states_at_fermi_level_per_eV_per_atom": 1.19, "unenhanced_sommerfeld_coefficient_mJ_per_K2_per_mol_of_atoms": 2.8, "density_g_per_cm3": 18.92, "volume_Å3_per_atom": 14.77, "magnetic_order": "ferromagnetic", "kind_of_order_is_decided_in_this_method": true, "net_moment_μB_per_formula_unit": 6.88, "formation_energy_with_spin_orbit_eV_per_atom": -0.039, "band_gap_with_spin_orbit_eV": 0.0, "states_at_fermi_level_with_spin_orbit_per_eV_per_atom": 1.36, "dimensions_of_bonding": 3, "is_polar": false, "nearest_neighbours_Å": {"Ni–Pt": 2.72, "Pt–Pt": 2.72, "Rh–Pt": 2.75}, "neighbours": {"Ni": "12 Pt (8 at 2.72 and 4 at 2.75 Å) [cuboctahedron]", "Rh": "12 Pt (4 at 2.75, 4 at 2.77 and 4 at 2.78 Å) [cuboctahedron]", "Pt1": "8 Pt at 2.72 Å and 4 Ni at 2.75 Å [cuboctahedron]", "Pt2": "8 Pt (4 at 2.75 and 4 at 2.77 Å) and 4 Rh at 2.78 Å [cuboctahedron]", "Pt3": "4 Rh at 2.75 Å and 8 Pt at 2.77 Å [cuboctahedron]", "Pt4": "2 Ni at 2.72 Å, 8 Pt (2 at 2.72, 4 at 2.75 and 2 at 2.77 Å) and 2 Rh at 2.77 Å [cuboctahedron]"}, "shortest_distances_of_other_pairs_Å": {"Ni–Rh": 3.88, "Ni–Ni": 3.89, "Rh–Rh": 3.89}, "lowest_mixture_of_other_formulas": [{"formula": "RhPt3", "space_group": "I4/mmm", "share_of_atoms": 0.5, "formation_energy_eV_per_atom": -0.025, "structure_is_from": "the Materials Project"}, {"formula": "Ni2Pt7", "space_group": "P-31m", "share_of_atoms": 0.375, "formation_energy_eV_per_atom": -0.093, "structure_is_from": "Alexandria"}, {"formula": "RhPt2", "space_group": "Immm", "share_of_atoms": 0.125, "formation_energy_eV_per_atom": -0.028, "structure_is_from": "Alexandria"}], "energy_above_that_mixture_meV_per_atom": 11}, "structure": {"cell": {"a": 3.889, "c": 11.72}, "sites": [["Ni", "1a", 0, 0, 0], ["Rh", "2g", 0, 0, 0.3308], ["Pt", "1c", 0.5, 0.5, 0], ["Pt", "2e", 0, 0.5, 0.5], ["Pt", "2h", 0.5, 0.5, 0.3312], ["Pt", "4i", 0, 0.5, 0.1626]], "relaxed_in": "r²SCAN", "before_relaxation": {"source": "a calculated one from the Alexandria database", "space_group": "P4/mmm", "cell": {"a": 3.925, "c": 11.788}, "sites": [["Ni", "1a", 0, 0, 0], ["Rh", "2g", 0, 0, 0.3336], ["Pt", "1c", 0.5, 0.5, 0], ["Pt", "2e", 0, 0.5, 0.5], ["Pt", "2h", 0.5, 0.5, 0.3295], ["Pt", "4i", 0, 0.5, 0.1622]]}}, "notes_on_the_results": {"notes": ["Spin–orbit coupling's change in the states at the Fermi level is so large that it may come from a sharp peak in the density of states, and is then unreliable."]}, "run_times": {"relaxation_and_ground_state": ["The learned potential PET-OMat, first guess at the structure, which DFT may not use (12 atoms): 12 s on 4 vCPUs (AMD EPYC).", "r²SCAN single point, 14 runs (12 atoms): from 14 s (50 k-points, spin-polarised) to 60 s (256 k-points, spin-polarised, light settings) on 4 vCPUs (AMD EPYC), summing to 7.8 min.", "r²SCAN single point (12 atoms, 486 k-points, spin-polarised): 16 s on 16 vCPUs (AMD EPYC).", "r²SCAN relaxation, 2 runs (12 atoms, 200 k-points, 5 steps): 10 s and 13 s (spin-polarised) on 16 vCPUs (AMD EPYC).", "r²SCAN single point, 2 runs (12 atoms, 256 k-points, spin-polarised, light settings): 75 to 76 s each on 4 vCPUs (AMD EPYC).", "r²SCAN single point with band energies (12 atoms, 486 k-points, bands at 126 k-points, spin-polarised): 29 s on 16 vCPUs (AMD EPYC).", "r²SCAN single point with density of states (12 atoms, 128 k-points, 1,024-point k-mesh for the density of states, spin-polarised): 23 s on 16 vCPUs (AMD EPYC).", "r²SCAN+SOC single point with density of states (12 atoms, 128 k-points, 1,024-point k-mesh for the density of states): 52 s on 16 vCPUs (AMD EPYC).", "Together these used 80 vCPU-minutes."]}}